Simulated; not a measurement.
{"formula": "Ca2IrSi3", "space_group": "Fmmm", "property": "plasma frequency and Fermi velocity", "method": {"name": "r²SCAN", "program": "The DFT code and BoltzTraP2 26.3.1", "known_error": "In our tests on 28 metals, its plasma frequencies missed the measured ones by 13% in the median and were mostly too high, most of all in the magnets Fe and FeSn, at 1.7 and 2.6 times the measured."}, "notes": ["BoltzTraP2 interpolated the bands from 2657 irreducible k-points. The sums over the Fermi surface are at 300 K, without spin–orbit coupling. The plasma frequency is Drude's, unscreened. All electrons are taken to have one mean free path λ, which isn't calculated. Correlations that make electrons heavier are left out."], "values": {"plasma_frequency_eV": 3.47, "rms_fermi_velocity_1e5_m_per_s": 4.49, "resistivity_times_mean_free_path_1e-16_ohm_m2": 19.9, "lowest_plasma_frequency_eV": 1.62, "highest_plasma_frequency_eV": 4.12, "resistivity_times_mean_free_path_along_best_axis_1e-16_ohm_m2": 14.3, "resistivity_times_mean_free_path_along_worst_axis_1e-16_ohm_m2": 74.5}, "structure": {"cell": {"a": 8.12, "b": 8.768, "c": 14.058}, "sites": [["Ca", "8f", 0.25, 0.25, 0.25], ["Ca", "8h", 0, 0.2424, 0], ["Ir", "8i", 0, 0, 0.1662], ["Si", "8i", 0, 0, 0.3299], ["Si", "16n", 0.2467, 0, 0.0848]], "relaxed_in": "r²SCAN", "starting_structure": "a calculated one from the Alexandria database"}, "ground_state": {"method": "r²SCAN", "program": "dft", "energy_above_hull_meV_per_atom": 76, "magnetic_order": "none"}, "notes_on_the_results": {"notes": ["The plasma frequency is 4.12 eV along a, 4.07 along c and 1.62 along b, with a root mean square of 3.47. On their own k-mesh, these sums have 0.48 states per eV and atom at the Fermi level.", "The resistivity times λ is 14.3 × 10⁻¹⁶ Ω m² along c, 14.8 along a and 74.5 along b, with a harmonic mean of 19.9."]}, "run_times": {"this_property": ["r²SCAN single point with band energies, 10 runs (12 atoms, 192 k-points): from 10 s (bands at 62 k-points) to 53 s (bands at 942 k-points) on 16 vCPUs, summing to 4.6 min.", "BoltzTraP2, band interpolation and Boltzmann transport, 5 runs (12 atoms, 7 bands): from 3 s (381 irreducible k-points) to 46 s (2,657 irreducible k-points) on 4 vCPUs (AMD EPYC), summing to 66 s.", "Together these used 78 vCPU-minutes."]}}